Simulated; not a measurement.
{"formula": "Cd4ZnS5", "space_group": "R3m", "property": "point defect", "of": {"defect": "Cd vacancy", "site": ["Cd", "3a", 0, 0, 0.1963]}, "method": {"name": "HSE06 supercell at one k-point, with the atoms held where r²SCAN left them after a search in PBEsol, and corrected for its size", "program": "VASP 6.6.1, with our DFT code for the band gap and the permittivities, and pydefect 0.10.1 for the correction", "known_error": "This sort of defect wasn't checked systematically, but donors' levels deeper than 0.1 eV were 0.3 eV from measured ones on average, and anion vacancies' 0.5 eV; it binds localised holes less deeply than our study in r²SCAN, by up to 2 eV in the widest gaps."}, "notes": ["Only the nearest neighbours are listed, so longer bonds may be left out.", "The remaining notes are on the crystal's structure and ground state.", "The gap in r²SCAN is typically 20 to 30% too narrow, by our tests."], "caution": "Some of these results are doubtful; see the notes after them.", "structure": {"cell": {"a": 4.078, "c": 50.371}, "sites": [["Cd", "3a", 0, 0, 0], ["Cd", "3a", 0, 0, 0.1963], ["Cd", "3a", 0, 0, 0.4019], ["Cd", "3a", 0, 0, 0.5981], ["Zn", "3a", 0, 0, 0.7988], ["S", "3a", 0, 0, 0.0503], ["S", "3a", 0, 0, 0.2465], ["S", "3a", 0, 0, 0.4524], ["S", "3a", 0, 0, 0.6484], ["S", "3a", 0, 0, 0.8449]], "relaxed_in": "r²SCAN", "starting_structure": "a calculated one from the Alexandria database"}, "values": {"host_band_gap_eV": 2.2, "stable_charges": [4, 2, 0, -2], "transition_levels": [{"charges": "+4/+2", "above_valence_band_eV": 0.21, "below_conduction_band_eV": 1.99}, {"charges": "+2/0", "above_valence_band_eV": 0.73, "below_conduction_band_eV": 1.46}, {"charges": "0/-2", "above_valence_band_eV": 1.03, "below_conduction_band_eV": 1.16}]}, "ground_state": {"method": "r²SCAN", "program": "our DFT code", "energy_above_hull_meV_per_atom": 24, "magnetic_order": "none"}, "notes_on_the_results": {"notes": ["Charges from +4 to −2 were calculated, in a supercell of 70 atoms whose images lie 10.8 Å apart. There, at one mean-value k-point, away from Γ, VASP relaxed 37 defect structures with PBEsol, and then, with r²SCAN, the best at each charge that the defect held. A relaxation stops, often at its first step in the second functional, once it is predicted to gain under 4 meV more in the first or 8 meV in the second, and that gain is counted. One that runs out of steps may have up to 50 meV left. The size correction (after Kumagai and Oba) uses a static permittivity of 8.9 to 9.4 by axis. Of three sites it is on the one that is lowest at a charge of −2, by 0.02 and 0.06 eV in PBEsol. Its other charges were started only there, and on another site its levels may differ. Of the four sites that Cd has, only three were calculated.", "VASP then ran HSE06 on eight of the defect's structures and on the perfect cell, with the atoms held. Those are the states that were stable in r²SCAN or might become so, and the hybrid hasn't tested any other charge. The valence-band top is the perfect cell's highest level, moved by r²SCAN's step from its k-point to the true top, and the gap of 2.2 eV is HSE06's by our DFT code.", "As the Fermi level rises through the gap, the defect's charge goes from +4 to +2, then 0, then −2. (+4/+2) lies 0.21 eV above the valence-band top and 1.99 eV below the conduction-band bottom. It takes more than one electron at once (negative U), and there the charge +3 lies 0.37 eV higher. (+2/0) lies 0.73 eV above the valence-band top and 1.46 eV below the conduction-band bottom. It takes more than one electron at once (negative U), and there the charge +1 lies 0.36 eV higher. (0/−2) lies 1.03 eV above the valence-band top and 1.16 eV below the conduction-band bottom. It takes more than one electron at once (negative U), and there the charge −1 lies 0.12 eV higher.", "Counting from the valence-band top, the study from r²SCAN's energies, in the same gap, has (+4/+2) at 0.09 eV; (+2/−1) unsettled at 0.61 eV; (−1/−2) at 1.20 eV. That study's energy at a charge of −1 isn't plain r²SCAN's, whose self-interaction tends to spread a carrier. The trapped hole's energy is taken from its orbital, as calculated in the same structure without that carrier.", "At a charge of −2, its 4 nearest S (at first 2.53 Å away) move about 0.2 Å inwards. At a charge of 0, one S atom nearby moves 1.1 Å towards the site, and then has 1 S at 2.10 Å, while one other S atom moves 0.9 Å towards the site. At a charge of +2, one S atom nearby moves 2.4 Å, into the empty site, and then has 2 S at 2.08 to 2.11 Å. At a charge of +4, one S atom nearby moves 2.3 Å, into the empty site, and then has 2 S at 1.98 to 2.11 Å, while one other S atom moves 2.1 Å towards the site, and 4 atoms have between them formed 3 S–S bonds of 1.98 to 2.12 Å.", "With self-interaction taken out, the study in r²SCAN traps a hole 1.20 eV from the valence-band top, at a charge of −1. Methods can differ by half an eV or more on such a carrier, even on one structure.", "At a charge of 0 or above, the vacancy's holes can bond the anions around it in many ways. So further starting structures brought those anions together, or moved one towards the empty site. The most promising new structures, if any, were also relaxed in r²SCAN, and count where it finds them clearly lower. A still lower one isn't ruled out. That near the valence-band top, and at so high a charge, (+4/+2) may not lie in the gap at all, given the error of the correction for the cell's size."]}, "run_times": {"this_property": ["Our DFT code, r²SCAN single point (10 atoms, 49 k-points): 5 s on 4 vCPUs (AMD EPYC 9R45).", "Our DFT code, HSE06 single point (10 atoms, 49 k-points): 45 s on 16 vCPUs (AMD EPYC).", "Our DFT code, r²SCAN single point with band energies (10 atoms, 100 k-points, bands at 4 k-points): 14 s on 4 vCPUs (Intel Xeon 6975P-C).", "Our DFT code, r²SCAN DFPT Γ-point phonons, permittivity and Born charges with their ground state (10 atoms, 100 k-points, further k-points of its own for the field's response): 55 s on 16 vCPUs (AMD EPYC).", "pydefect, finite-size charge corrections, 54 runs: 2 to 5 s each on 4 vCPUs, summing to 2.2 min.", "Its runs, timed or not, include those on the perfect crystal, and the semilocal search for the defect's structures."]}}